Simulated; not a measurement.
{"formula": "Ca3Pd2Zn", "space_group": "Pnma", "property": "relaxed structure and formation energy", "method": {"name": "r²SCAN", "program": "dft", "known_error": "On alloys and other crystals with few anions or none in our tests, it missed measured formation enthalpies by 0.05 eV per atom and volumes by 1.5% on average. Its competing phases and elements may have used any of our builds. Put on one zero, their energies agreed within 0.13 meV per atom in nine of ten, but about one magnetic run in fifty ended in another state."}, "notes": ["A learned potential took the relaxation's first steps, and DFT finished it. No distortion of lower symmetry was looked for, except any that an order of spins or orbitals brings, so the crystal may be unstable against one.", "The hull is built from a list of measured and predicted phases of these elements, in the same method. Most of those were relaxed by a learned potential and then loosely by DFT, which in a few left the potential's cell as it was.", "In our tests the cohesive energies of 22 transition metals missed by 0.4 eV per atom on average, and a compound carries its elements' errors in proportion.", "The states at the Fermi level are averaged over about 0.1 eV.", "A label such as Ca1 counts that element's sites, in the structure's order.", "The formation energy is relative to fcc Ca, fcc Pd (ferromagnetic in r²SCAN, unlike the real metal; the moments lower that metal by about 10 meV per Pd atom) and hcp Zn.", "Our list of phases has no other structure of this formula, so none was compared."], "structure": {"cell": {"a": 11.714, "b": 4.287, "c": 11.693}, "sites": [["Ca", "4c", 0.0546, 0.25, 0.1205], ["Ca", "4c", 0.2009, 0.25, 0.8085], ["Ca", "4c", 0.3774, 0.25, 0.0625], ["Pd", "4c", 0.3054, 0.25, 0.4963], ["Pd", "4c", 0.4699, 0.25, 0.8141], ["Zn", "4c", 0.1285, 0.25, 0.3721]], "relaxed_in": "r²SCAN", "before_relaxation": {"source": "a calculated one from the Alexandria database", "space_group": "Pnma", "cell": {"a": 11.807, "b": 4.358, "c": 11.54}, "sites": [["Ca", "4c", 0.052, 0.25, 0.1209], ["Ca", "4c", 0.2027, 0.25, 0.8094], ["Ca", "4c", 0.3768, 0.25, 0.0659], ["Pd", "4c", 0.3069, 0.25, 0.5029], ["Pd", "4c", 0.4708, 0.25, 0.8138], ["Zn", "4c", 0.1288, 0.25, 0.3755]]}}, "values": {"formation_energy_eV_per_atom": -0.57, "energy_above_hull_meV_per_atom": 33, "cohesive_energy_eV_per_atom": 3.22, "band_gap_eV": 0.0, "states_at_fermi_level_per_eV_per_atom": 0.46, "unenhanced_sommerfeld_coefficient_mJ_per_K2_per_mol_of_atoms": 1.07, "density_g_per_cm3": 4.51, "volume_Å3_per_atom": 24.47, "magnetic_order": "none", "dimensions_of_bonding": 3, "is_polar": false, "nearest_neighbours_Å": {"Pd–Zn": 2.53, "Ca–Zn": 3.02, "Ca–Pd": 3.06}, "neighbours": {"Ca1": "5 Pd (2 at 3.06, 2 at 3.13 and 1 at 3.22 Å), 1 Zn at 3.07 Å and 5 Ca (2 at 3.76, 2 at 3.77 and 1 at 3.84 Å)", "Ca2": "2 Zn at 3.02 Å, 5 Pd (4 at 3.06 to 3.15 and 1 at 3.85 Å) and 5 Ca (1 at 3.62, 2 at 3.70 and 2 at 3.77 Å)", "Ca3": "3 Zn (1 at 3.04 and 2 at 3.09 Å), 5 Pd (1 at 3.10, 2 at 3.13 and 2 at 3.14 Å) and 6 Ca at 3.62 to 3.87 Å", "Pd1": "1 Zn at 2.53 Å and 8 Ca (7 at 3.06 to 3.22 and 1 at 3.85 Å)", "Pd2": "2 Zn at 2.53 Å (116° apart) and 7 Ca at 3.06 to 3.15 Å", "Zn": "3 Pd at 2.53 Å and 6 Ca at 3.02 to 3.09 Å"}, "lowest_mixture_of_other_formulas": [{"formula": "Ca2Pd2Zn", "space_group": "Immm", "share_of_atoms": 0.379, "formation_energy_eV_per_atom": -0.701, "structure_is_by_analogy": true}, {"formula": "Ca3Pd2Zn2", "space_group": "Pbcm", "share_of_atoms": 0.318, "formation_energy_eV_per_atom": -0.583, "structure_is_by_analogy": true}, {"formula": "Ca7Pd3", "space_group": "Pnma", "share_of_atoms": 0.303, "formation_energy_eV_per_atom": -0.503, "structure_is_by_analogy": true}], "energy_above_that_mixture_meV_per_atom": 33}, "notes_on_the_results": {"notes": ["No lower state came from starting with parallel spins."]}, "run_times": {"relaxation_and_ground_state": ["The learned potential PET-MAD, first guess at the structure, which DFT may not use (24 atoms): 12 s on 4 vCPUs (AMD EPYC).", "r²SCAN single point (24 atoms, 20 k-points, spin-polarised): 66 s on 4 vCPUs (Intel Xeon).", "r²SCAN single point, 4 runs (24 atoms): from 26 s to 38 s (both of those: 72 k-points, spin-polarised, light settings) on 16 vCPUs (Intel Xeon), summing to 2.1 min.", "r²SCAN relaxation, 2 runs (24 atoms, 5 steps): 64 s (84 k-points) and 78 s (144 k-points) on 16 vCPUs (Intel Xeon).", "r²SCAN single point with band energies (24 atoms, 84 k-points, bands at 94 k-points): 82 s on 16 vCPUs (Intel Xeon).", "Together these used 99 vCPU-minutes."]}}